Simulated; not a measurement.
{"material": "amorphous Al₅₂Si₄₈ oxide", "family": "silicate glasses and oxynitrides", "design": {"base": "Si", "second": "Al", "second_percent": 52, "third": null, "third_percent": 0, "fourth": null, "fourth_percent": 0, "nitrogen": 0}, "nominal_atomic_percent": {"Al": 18.98, "O": 63.5, "Si": 17.52}, "method": "One cell of this glass, which learned potentials quenched from the melt and DFT then relaxed. One cell's values scatter about the glass's. Springs kept the hot anions from pairing. So fast a quench leaves more disorder than a real glass has, and the composition may really crystallise or unmix. VASP then calculated the cells in r²SCAN+rVV10 at one k-point, without spin. A cell counts as relaxed if no force is over 0.15 eV/Å. A learned potential proposes how the ions follow a strain or a field, and directions in which it slides are pinned. That can leave one cell's modulus a fifth too high. The moduli are Voigt's averages, an upper bound. Neighbours are counted within 1.32 times the cation's usual distance to its three nearest anions, and their means are over the cations. The mean bond length averages each kind of bond's median. The formation energy is from the elements' crystals and molecules, whose runs had their own cutoff and k-meshes, with no correction. The electrons' responses are plain r²SCAN's. The spectrum is of independent electrons on a finer mesh, with the empty bands raised by HSE06's shift. Tauc's line is fitted where α is 30,000 to 200,000 per cm, and no gap is given where it ends well below the cells' lowest transitions. The index is at 633 nm, from ε∞ in a finite field, with that spectrum's dispersion.", "check_against_measurements": {"summary": "Against measurements on dense films and bulk glasses of oxides and oxynitrides, this method's mean error, and its root-mean-square error in a change, were: density 1% low and 5% (45 cases); Young's modulus 18% low and 21% (29 cases); index 1% high and 3% (34 cases); dielectric constant κ 3% low and 37% (76 cases); Tauc gap 13% low and 23% (31 cases, and 1 with no value). Over amorphous materials of all sorts, they were 1% high and 2% for 50 bond lengths, and 1% high and 13% for 53 coordination numbers. No formation energy or thermal conductivity was compared.", "properties": {"density": {"bar": "met", "least_change_taken_as_resolved": "12%"}, "Young's modulus": {"bar": "missed, with an error in a change of 21% (23% among films), against a bar of 11% and 64% for predicting no change", "least_change_taken_as_resolved": "26%"}, "refractive index": {"bar": "missed, with an error in a change of 4.1% among films, against a bar of 3.5% and 19% for predicting no change", "least_change_taken_as_resolved": "7%"}, "dielectric constant κ": {"bar": "missed, with an error in a change of 37% (45% among films), against a bar of 15% and 90% for predicting no change", "least_change_taken_as_resolved": "57%"}, "Tauc gap": {"bar": "missed, with an error in a change of 23%, against a bar of 9% and 39% for predicting no change", "least_change_taken_as_resolved": "26%"}, "mean bond length": {"bar": "missed, with an error in a change of 2.7% among films, against a bar of 2% and 22% for predicting no change", "least_change_taken_as_resolved": "4%"}, "mean coordination number": {"bar": "missed, with an error in a change of 13% (15% among films), against a bar of 10% and 69% for predicting no change", "least_change_taken_as_resolved": "17%"}}}, "atoms_in_the_cell": {"Al": 20, "O": 66, "Si": 18}, "density_g_per_cm3": 2.612, "youngs_modulus_gpa": 80.799, "mean_coordination": 4.132, "mean_bond_length_angstrom": 1.722, "formation_energy_ev_per_atom": -3.043, "bulk_modulus_gpa": 56.565, "shear_modulus_gpa": 32.014, "failures": [], "structure_from_the_learned_potential": {"cubic_cell_side_angstrom": 11.038, "positions_angstrom": {"Al": [[4.119, 0.725, 9.244], [10.857, 7.497, 1.773], [4.413, 9.929, 7.134], [4.555, 1.122, 4.934], [5.055, 3.698, 4.837], [0.209, 9.141, 4.586], [7.39, 1.258, 9.367], [4.204, 4.052, 1.734], [10.23, 4.705, 2.656], [10.534, 10.668, 1.719], [2.963, 2.083, 7.209], [3.214, 9.068, 2.888], [2.005, 0.467, 0.727], [2.977, 9.182, 10.803], [8.379, 1.872, 6.981], [8.367, 3.752, 9.91], [4.904, 6.457, 3.408], [8.131, 6.418, 3.214], [0.211, 4.733, 9.37], [6.947, 10.333, 6.306]], "O": [[10.043, 9.777, 3.365], [3.518, 0.418, 7.552], [4.206, 3.842, 10.612], [7.521, 9.292, 2.415], [3.07, 5.174, 1.244], [1.018, 0.527, 2.335], [1.489, 8.881, 9.933], [3.172, 0.967, 3.894], [10.041, 3.326, 1.661], [6.765, 4.284, 10.327], [9.252, 0.723, 1.769], [5.917, 4.843, 5.751], [10.75, 9.161, 6.251], [9.573, 6.314, 2.05], [1.885, 9.766, 4.07], [8.839, 4.838, 3.902], [10.477, 8.991, 0.794], [5.28, 10.867, 5.794], [7.911, 10.305, 4.888], [10.131, 7.128, 7.89], [2.324, 6.599, 5.178], [9.699, 4.78, 9.976], [8.404, 2.227, 10.86], [0.517, 7.692, 3.518], [5.63, 1.881, 9.512], [3.161, 10.965, 10.469], [4.866, 9.547, 3.044], [3.41, 7.303, 2.561], [6.754, 6.436, 7.647], [8.576, 7.782, 4.215], [1.589, 4.219, 10.146], [7.375, 0.525, 7.512], [10.022, 1.374, 6.868], [0.458, 4.984, 7.712], [5.631, 9.465, 0.524], [7.651, 2.696, 2.344], [2.424, 2.185, 0.58], [3.066, 2.305, 8.999], [4.736, 7.368, 4.855], [0.583, 0.788, 4.87], [4.469, 4.642, 3.435], [5.121, 2.656, 1.597], [7.933, 2.82, 5.597], [10.213, 9.51, 9.003], [8.097, 2.693, 8.508], [3.274, 8.705, 6.645], [1.194, 6.897, 0.969], [3.578, 7.56, 11.005], [0.753, 5.109, 3.36], [5.708, 2.179, 4.065], [4.11, 2.582, 5.92], [8.33, 8.781, 7.318], [4.124, 6.245, 7.131], [10.468, 3.219, 5.05], [5.264, 4.201, 8.197], [5.992, 8.936, 7.01], [9.079, 4.942, 6.586], [0.361, 0.003, 11.033], [7.403, 10.778, 10.172], [5.059, 10.178, 9.036], [6.81, 8.275, 9.473], [2.544, 9.765, 1.422], [10.865, 6.347, 5.505], [6.276, 0.453, 2.131], [6.487, 6.37, 2.751], [1.411, 2.446, 6.671]], "Si": [[0.099, 1.978, 5.909], [3.6, 7.279, 5.98], [9.958, 8.714, 7.586], [0.122, 9.557, 10.33], [5.513, 3.574, 9.665], [6.267, 9.676, 10.08], [6.062, 9.908, 2.046], [2.715, 3.153, 10.376], [0.96, 6.319, 4.376], [8.44, 9.315, 3.761], [2.782, 6.717, 1.08], [6.991, 8.0, 7.893], [8.899, 2.219, 1.391], [5.537, 5.444, 7.184], [9.008, 3.954, 5.282], [6.23, 1.989, 2.502], [10.392, 5.837, 6.944], [1.705, 0.377, 3.808]]}}, "structure_relaxed_by_dft": {"cubic_cell_side_angstrom": 11.013, "positions_angstrom": {"Al": [[4.123, 0.731, 9.232], [10.832, 7.489, 1.763], [4.405, 9.905, 7.129], [4.557, 1.107, 4.938], [5.038, 3.683, 4.819], [0.21, 9.105, 4.573], [7.386, 1.251, 9.355], [4.169, 4.018, 1.713], [10.213, 4.694, 2.638], [10.518, 10.65, 1.718], [2.961, 2.088, 7.202], [3.204, 9.046, 2.885], [2.01, 0.483, 0.741], [2.987, 9.178, 10.772], [8.342, 1.866, 6.966], [8.35, 3.75, 9.883], [4.884, 6.428, 3.392], [8.11, 6.398, 3.193], [0.211, 4.759, 9.343], [6.951, 10.28, 6.312]], "O": [[10.026, 9.741, 3.349], [3.521, 0.427, 7.541], [4.195, 3.85, 10.602], [7.505, 9.255, 2.405], [3.045, 5.16, 1.245], [1.019, 0.529, 2.337], [1.501, 8.9, 9.891], [3.169, 0.961, 3.904], [10.025, 3.322, 1.637], [6.756, 4.271, 10.333], [9.232, 0.721, 1.778], [5.901, 4.829, 5.73], [10.726, 9.156, 6.233], [9.553, 6.302, 2.037], [1.881, 9.735, 4.062], [8.819, 4.824, 3.878], [10.461, 8.984, 0.789], [5.291, 10.834, 5.796], [7.898, 10.282, 4.878], [10.092, 7.118, 7.867], [2.328, 6.569, 5.166], [9.672, 4.795, 9.943], [8.393, 2.212, 10.823], [0.529, 7.669, 3.492], [5.619, 1.874, 9.507], [3.177, 10.966, 10.474], [4.848, 9.544, 3.054], [3.402, 7.287, 2.549], [6.756, 6.404, 7.631], [8.561, 7.751, 4.211], [1.582, 4.232, 10.115], [7.362, 0.51, 7.515], [9.99, 1.376, 6.864], [0.451, 4.972, 7.681], [5.603, 9.429, 0.53], [7.632, 2.7, 2.33], [2.418, 2.21, 0.609], [3.056, 2.307, 8.99], [4.732, 7.344, 4.841], [0.57, 0.778, 4.865], [4.445, 4.617, 3.415], [5.103, 2.632, 1.579], [7.9, 2.802, 5.573], [10.177, 9.499, 8.983], [8.064, 2.7, 8.482], [3.256, 8.693, 6.625], [1.18, 6.886, 0.944], [3.569, 7.546, 10.963], [0.759, 5.079, 3.348], [5.689, 2.167, 4.049], [4.108, 2.576, 5.913], [8.3, 8.779, 7.291], [4.118, 6.234, 7.131], [10.44, 3.208, 5.033], [5.258, 4.184, 8.187], [5.964, 8.895, 7.008], [9.045, 4.935, 6.556], [0.365, 0.027, 11.013], [7.39, 10.747, 10.162], [5.039, 10.138, 9.025], [6.807, 8.24, 9.464], [2.532, 9.741, 1.421], [10.839, 6.35, 5.48], [6.285, 0.446, 2.108], [6.465, 6.348, 2.733], [1.412, 2.445, 6.652]], "Si": [[0.095, 1.973, 5.901], [3.597, 7.263, 5.97], [9.933, 8.707, 7.565], [0.126, 9.558, 10.3], [5.507, 3.568, 9.658], [6.255, 9.642, 10.065], [6.045, 9.879, 2.046], [2.702, 3.162, 10.36], [0.967, 6.295, 4.358], [8.424, 9.286, 3.752], [2.768, 6.704, 1.064], [6.977, 7.968, 7.883], [8.882, 2.213, 1.384], [5.528, 5.423, 7.17], [8.976, 3.939, 5.258], [6.217, 1.978, 2.49], [10.359, 5.829, 6.913], [1.701, 0.374, 3.811]]}}, "run_times": ["melt and quench on the learned potential PET-MAD-S 1.6 (with VASP's single points, to correct its pressure), 6 runs (96 to 104 atoms): 4,679 to 5,391 s each on 4 vCPUs (AMD EPYC).", "r²SCAN+rVV10 relaxation in VASP, 6 runs (96 to 104 atoms): 183 to 563 s each on 16 vCPUs (AMD EPYC).", "r²SCAN response to a field in VASP, 4 runs (96 to 104 atoms): 742 to 1,303 s each on 16 vCPUs (AMD EPYC).", "r²SCAN+rVV10 force constants in VASP, 4 runs (96 to 104 atoms): 412 to 605 s each on 16 vCPUs (AMD EPYC, Intel Xeon).", "r²SCAN+rVV10 elastic constants in VASP, 6 runs (96 to 104 atoms): 475 to 1,056 s each on 16 vCPUs (AMD EPYC, Intel Xeon).", "HSE06 levels in VASP, 4 runs (96 to 104 atoms): 97 to 135 s each on 16 vCPUs (AMD EPYC).", "r²SCAN optical spectrum in VASP, 4 runs (96 to 104 atoms): 302 to 648 s each on 16 vCPUs (AMD EPYC, Intel Xeon).", "r²SCAN response to a field in VASP (again, by damped steps, as the Born charges had missed their sum rule) (104 atoms): 1,266 s on 16 vCPUs (Intel Xeon)."]}